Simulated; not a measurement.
{"formula": "CsIn2Br3", "space_group": "Pmc2_1", "property": "electric field gradients and quadrupole couplings", "method": {"name": "r²SCAN+rVV10", "program": "dft", "known_error": "In our tests on 74 crystals, 83 quadrupole couplings of various elements lay typically 10% from the measured ones, and within 25% four times in five, though small ones can be far off."}, "notes": ["The gradients are for atoms at rest. Vzz is the tensor's principal value of largest size. A coupling is the size of eQVzz/h, for the isotope's tabulated quadrupole moment Q (Stone, IAEA, INDC(NDS)-0833, 2021). A site's number counts its element's sites in the structure's order.", "Spin–orbit coupling is left out, which can move the gradients at and beside In. In our tests it moved some heavy elements' by next to nothing, and Bi's in Bi₂Se₃ by over half.", "The remaining notes are on the crystal's structure and ground state.", "The gap of a halide in r²SCAN+rVV10 is typically 25 to 35% too narrow, by our tests."], "caution": "Some of these results are doubtful; see the notes after them.", "structure": {"cell": {"a": 4.408, "b": 11.27, "c": 8.726}, "sites": [["Cs", "2a", 0, 0.1142, 0], ["In", "2a", 0, 0.2809, 0.4684], ["In", "2b", 0.5, 0.4888, 0.3757], ["Br", "2a", 0, 0.4205, 0.1075], ["Br", "2b", 0.5, 0.1041, 0.3298], ["Br", "2b", 0.5, 0.2785, 0.7478]], "relaxed_in": "r²SCAN+rVV10", "starting_structure": "a calculated one from the Alexandria database"}, "values": {"sites": {"Cs": {"Vzz_1e21_V_per_m2": -2.46, "asymmetry": 0.74, "isotope": "133Cs", "quadrupole_coupling_size_MHz": 0.204, "highest_NQR_line_MHz": 0.041}, "In1": {"Vzz_1e21_V_per_m2": -3.31, "asymmetry": 0.82, "isotope": "115In", "quadrupole_coupling_size_MHz": 61.8, "highest_NQR_line_MHz": 9.72}, "In2": {"Vzz_1e21_V_per_m2": -8.7, "asymmetry": 0.19, "isotope": "115In", "quadrupole_coupling_size_MHz": 162, "highest_NQR_line_MHz": 27.0}, "Br1": {"Vzz_1e21_V_per_m2": -7.79, "asymmetry": 0.37, "Vzz_axis": "at 81° to its shortest bond (to In)", "isotope": "79Br", "quadrupole_coupling_size_MHz": 58.2, "highest_NQR_line_MHz": 29.8}, "Br2": {"Vzz_1e21_V_per_m2": -4.67, "asymmetry": 0.45, "Vzz_axis": "at 90° to its shortest bond (to In)", "isotope": "79Br", "quadrupole_coupling_size_MHz": 34.9, "highest_NQR_line_MHz": 18.0}, "Br3": {"Vzz_1e21_V_per_m2": 10.5, "asymmetry": 0.01, "Vzz_axis": "towards a neighbouring In", "isotope": "79Br", "quadrupole_coupling_size_MHz": 78.7, "highest_NQR_line_MHz": 39.3}}}, "ground_state": {"method": "r²SCAN+rVV10", "program": "dft", "energy_above_hull_meV_per_atom": 46, "magnetic_order": "none"}, "notes_on_the_results": {"notes": ["By Löwdin's projections, Br1's p orbital along the axis of Vzz holds 1.83 electrons, and the two across it 1.76 each on average; Br2's p orbital along the axis of Vzz holds 1.83 electrons, and the two across it 1.78 each on average; Br3's p orbital along the axis of Vzz holds 1.72 electrons, and the two across it 1.81 each on average. These counts move charge from anions to cations, so they compare only between sites with like neighbours, and to about 0.03 electron. In our tests an imbalance of under 0.2 electron followed the gradient poorly.", "Where the asymmetry is near 1, Vzz's sign and axis say little."]}, "run_times": {"this_property": ["r²SCAN+rVV10 single point with electric field gradients (12 atoms, 108 k-points): 58 s on 4 vCPUs (Intel Xeon).", "r²SCAN+rVV10 single point (12 atoms, 108 k-points): 75 s on 4 vCPUs (Intel Xeon).", "Together these used 8.9 vCPU-minutes."]}}